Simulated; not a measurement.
{"formula": "CoFeS2", "space_group": "Aem2", "property": "effective masses", "method": {"name": "r²SCAN+rVV10 without spin–orbit coupling or phonons, as the bare bands' conductivity masses, averaged over each edge's carriers at 300 K", "program": "The DFT code and BoltzTraP2 26.3.1", "known_error": "We have no test on magnets or on bands as narrow as its electrons' and holes', whose masses depend strongly on the functional, and whose real carriers often hop as small polarons."}, "notes": ["The layers lie in the ab plane.", "A carrier's mass is the harmonic mean over directions.", "The distance to the next band is the least at one k-point, among the states within 0.1 eV of the edge.", "The moments are held in their order, which a real crystal may have lost at 300 K. Another order, even of nearly the same energy, can halve or double a heavy mass.", "The remaining notes are on the crystal's structure and ground state.", "r²SCAN's large moments can open a gap in a chalcogenide or pnictide of Fe, Co or Ni that is really a metal, as FeSe is, though a real gap may also be over twice as wide.", "r²SCAN+rVV10 can choose the wrong magnetic order, or give one to a crystal that really has none."], "caution": "Some of these results are doubtful; see the notes after them.", "values": {"electron_mass_mₑ": 4.2, "electron_masses_by_direction_mₑ": {"along b": 2.7, "along c": 5.7, "along a": 6.0}, "electron_mass_within_layers_mₑ": 3.7, "electron_density_of_states_mass_mₑ": 7.5, "effective_density_of_conduction_states_at_300_K_per_cm3": 5.2e+20, "distance_to_the_next_conduction_band_of_its_spin_eV": 0.03, "hole_mass_mₑ": 6.4, "hole_masses_by_direction_mₑ": {"along b": 3.2, "along a": 8.6, "along c": 27}, "hole_mass_within_layers_mₑ": 4.6, "hole_density_of_states_mass_mₑ": 9.7, "effective_density_of_valence_states_at_300_K_per_cm3": 7.6e+20, "distance_to_the_next_valence_band_of_its_spin_eV": 0.0}, "structure": {"cell": {"a": 3.65, "b": 7.683, "c": 10.077}, "sites": [["Co", "4a", 0, 0, 0], ["Fe", "4c", 0.4898, 0.25, 0.0198], ["S", "4b", 0.5, 0, 0.1389], ["S", "4c", 0.017, 0.25, 0.3834]], "relaxed_in": "r²SCAN+rVV10", "starting_structure": "a calculated one from the Alexandria database"}, "ground_state": {"method": "r²SCAN+rVV10", "program": "dft", "energy_above_hull_meV_per_atom": 65, "magnetic_order": "antiferromagnetic"}, "notes_on_the_results": {"notes": ["HSE06 puts a band edge in another valley, so the masses may differ from these.", "The gap of these bands, 0.75 eV, is well under HSE06's, 1.90, but HSE06 can overstate the gaps of such compounds, so either may be the nearer.", "The magnetic cell is twice as large as the crystal's primitive cell. That folds the bands, so the next band can be the same one, brought from another wavevector.", "The remaining notes are on the crystal's structure and ground state.", "The crystal's relaxation began in space group P-4m2 with 4 atoms in the primitive cell, and didn't keep that symmetry."]}, "run_times": {"this_property": ["r²SCAN+rVV10 single point with band energies, 5 runs (16 atoms, 144 k-points, spin-polarised): from 25 s (bands at 42 k-points) to 92 s (bands at 320 k-points) on 16 vCPUs (AMD EPYC), summing to 6.2 min.", "BoltzTraP2, band interpolation and Boltzmann transport (16 atoms, 20 bands, 513 irreducible k-points): 11 s on 4 vCPUs (AMD EPYC).", "Together these used 1.7 vCPU-hours."]}}